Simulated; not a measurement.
{"formula": "C10H14O5", "space_group": "P-1", "property": "refractive index and optical absorption", "method": {"name": "r²SCAN+rVV10 by independent particles, moved to HSE06's gap, without excitons, local fields, phonons or spin–orbit coupling", "program": "dft", "known_error": "In our tests on three crystals of molecules or rare-gas atoms the refractive index was 6 to 9% too high, partly because their relaxed cells are denser than the measured ones."}, "notes": ["Local fields, which are strong in a molecule or a molecular ion, would lower the index most along its bonds, and can halve the birefringence, though they hardly changed a carbonate's.", "The onsets rest on HSE06's gap, which is too narrow in such crystals, and leave out excitons, which lower a real edge and so take back much of that error, or reverse it. In our two tests, that gap lay 0.3 and 0.4 eV above the measured edge of absorption.", "Coordinates of k are in the reciprocal axes of the conventional cell.", "The remaining notes are on the crystal's structure and ground state.", "In a crystal of molecules, the gap in r²SCAN+rVV10 was typically 35 to 45% narrower than by G₀W₀ in our tests."], "structure": {"cell": {"a": 6.71, "b": 6.859, "c": 12.233, "alpha": 72.54, "beta": 76.89, "gamma": 68.37}, "sites": [["C", "2i", 0.0297, 0.268, 0.3262], ["C", "2i", 0.0876, 0.2214, 0.6227], ["C", "2i", 0.1099, 0.7163, 0.8491], ["C", "2i", 0.1129, 0.7559, 0.323], ["C", "2i", 0.1509, 0.2298, 0.4967], ["C", "2i", 0.1625, 0.7, 0.7274], ["C", "2i", 0.2365, 0.6911, 0.0181], ["C", "2i", 0.2718, 0.1812, 0.6828], ["C", "2i", 0.3625, 0.6673, 0.6709], ["C", "2i", 0.3965, 0.1277, 0.857], ["H", "2i", 0.1027, 0.395, 0.2789], ["H", "2i", 0.1467, 0.7686, 0.2308], ["H", "2i", 0.1538, 0.1134, 0.3174], ["H", "2i", 0.1391, 0.8564, 0.0222], ["H", "2i", 0.1502, 0.5808, 0.0712], ["H", "2i", 0.2269, 0.356, 0.4569], ["H", "2i", 0.2443, 0.7304, 0.3687], ["H", "2i", 0.2729, 0.076, 0.4843], ["H", "2i", 0.3242, 0.1357, 0.9452], ["H", "2i", 0.3929, 0.6485, 0.046], ["H", "2i", 0.3956, 0.6618, 0.5808], ["H", "2i", 0.4737, 0.2515, 0.8176], ["H", "2i", 0.495, 0.6497, 0.7136], ["H", "2i", 0.5152, 0.9696, 0.8531], ["O", "2i", 0.0321, 0.7261, 0.5566], ["O", "2i", 0.0744, 0.2333, 0.1017], ["O", "2i", 0.2188, 0.1693, 0.7966], ["O", "2i", 0.2835, 0.6709, 0.9005], ["O", "2i", 0.4552, 0.1598, 0.6337]], "relaxed_in": "r²SCAN+rVV10", "starting_structure": "a measured one from the Crystallography Open Database"}, "values": {"refractive_index_at_long_wavelengths": 1.64, "electronic_permittivity": 2.7, "refractive_index_at_589_nm": 1.67, "refractive_index_at_589_nm_by_polarisation": {"at 18° from b": 1.52, "at 19° from c": 1.64, "at 34° from a": 1.84}, "birefringence_at_long_wavelengths": 0.292, "birefringence_at_589_nm": 0.323, "abbe_number": 34, "onset_of_direct_absorption_at_1_per_μm_eV": 4.63, "onset_above_band_gap_eV": 0.2, "onset_of_direct_absorption_at_10_per_μm_eV": 5.0, "direct_absorption_at_589_nm_per_μm": 0, "efficiency_of_an_ideal_solar_cell_0.5_μm_thick_by_direct_absorption_percent": 0.0}, "ground_state": {"method": "r²SCAN+rVV10", "program": "dft", "energy_above_hull_meV_per_atom": 246, "magnetic_order": "none"}, "notes_on_the_results": {"notes": ["Every transition is moved up by 1.11 eV, which makes the least direct gap 4.57 eV, as in HSE06. The band gap in HSE06 is 4.43 eV, and without phonons nothing is absorbed between the two.", "The transition across r²SCAN+rVV10's least direct gap, at the zone-boundary point k = (0, 0, 0.5), is forbidden or nearly so: its Kane energy 2|p|²/m is under 0.01 eV. The first transition at that point whose mean Kane energy is 1 eV or more lies 0.98 eV higher.", "Some polarisation reaches 1 per μm at 4.59 eV, and at 4.95 eV all of them do, a spread of 0.36 eV. The first polarisation lies nearly perpendicular to the ac plane and the last at 11° from c, 88° apart.", "Up to 12 eV, the mean ε₂, smoothed by 0.1 eV, has peaks of 2.9 at 5.8 eV, 1.8 at 6.5 eV and 1.4 at 8.9 eV.", "The remaining notes are on the crystal's structure and ground state.", "Its volume ends 8% smaller than in the measured structure from which it began. The calculation leaves out thermal and zero-point expansion."]}, "run_times": {"this_property": ["HSE06 single point with band energies (58 atoms, 18 k-points, bands at 7 k-points): 42 s on 16 vCPUs (Intel Xeon).", "r²SCAN+rVV10 single point with independent-particle optics (58 atoms, 40 k-points, 213 bands, k·p interpolation between the k-points): 79 s on 16 vCPUs (Intel Xeon).", "r²SCAN+rVV10 single point with independent-particle optics (58 atoms, 40 k-points, 1 k-point for the optics, 78 empty bands): 35 s on 16 vCPUs (Intel Xeon).", "Together these used 42 vCPU-minutes."]}}